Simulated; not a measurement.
{"material": "amorphous SiO₂/largely crystalline HfO₂ with an oxide layer of V", "family": "dipole layers between amorphous silica and largely crystalline hafnia", "design": {"dopant": "V", "codopant": null, "share": 50}, "added_cations_1e14_per_cm2": {"V": 7.26}, "method": "Learned potentials made this structure. NEP89 quenched the two films, and PET-MAD relaxed them, and then, with every mass set to 25 u, melted the middle of the stack at 5000 K, held it at 3200 K for 4.5 ps, cooled it to 1400 K in 9 ps and then to 100 K, and relaxed it. r²SCAN at 500 eV (PAW, Γ point, dipole correction) then relaxed it for up to 12 steps, towards 0.12 eV/Å. Atoms tagged 0 stayed where the potentials put them, and those tagged 2 moved as one body. The undoped stacks' and crystalline oxides' values were calculated beforehand in the DFT code, with the same PAW files. A threshold shift is the vacuum step of a blank, which is the same stack with a layer of HfO₂, less this stack's.", "check_against_measurements": "This method missed its check: for six elements, differences between mean shifts were 0.32 V off, where 0.25 was allowed and predicting no change gives 0.44. That supports a large change's direction, and not its size. The other quantities are unchecked. No measured shift was compared for V.", "limits": "There is no silicon channel, gate metal or fixed charge, and the layer was put at the interface by hand. The potentials have no explicit long-range electrostatics. PET-MAD's energies favour large dipoles more than r²SCAN's do, so it probably exaggerates differences between layers. The slab's free faces can set its gap. The melt's height is fixed by an assumed volume for each oxide, which the added thickness mostly repeats.", "note": "This is one small glass. Its step scatters from glass to glass by 0.6 to 1.2 V, depending on the layer, so only the mean of many is a prediction. A state's shares are as the DFT code divides it among the atoms, and another division would give other shares.", "zero_of_the_shifts": "The blank only adds HfO₂ to HfO₂, which should shift nothing, yet its vacuum step lies 0.26 ± 0.05 V from that of the stack with no layer, for an unknown cause. So the zero of these shifts is unsure by about that much, and those from the blank were mostly more negative than the measured ones.", "threshold_shift_of_all_cells_V": {"mean": -0.254, "standard_error": 0.067, "cells": 125, "mean_from_the_stack_with_no_layer": 0.003}, "r2SCAN": {"vacuum_step_hafnia_less_silica_eV": -1.317, "slab_gap_eV": 1.72, "highest_filled_state_shares": {"O": 0.95, "Si": 0.0, "Hf": 0.05, "V": 0.0}, "lowest_empty_state_shares": {"O": 0.22, "Si": 0.01, "Hf": 0.0, "V": 0.77}, "threshold_shift_V": -0.54, "largest_force_left_eV_per_angstrom": 0.063, "dopants": {"V": {"effective_coordination_number": 3.87, "oxygen_bond_angstrom": 1.72, "share_of_its_oxygens_on_Si": 0.17, "share_of_its_oxygens_on_Hf": 0.33}}, "Si_O_Si_bridges": 46, "oxygens_on_one_Si": 4, "O_O_bonds": 0}, "structure_from_the_learned_potentials": {"cell_angstrom": [10.5, 10.5, 30.0], "elements": "O O Si O Si O O O O O Si Si O O O O O O O Si O O Si O O O O O Si O O O O Si O Si O Si O O Si O O O Si O O O Si O Si Si Si Si Si O O O O O O O O O Si Si Si Si O Si O Si Hf O O O Hf Hf O O O O O O Hf Hf O O O O O O O O O O O O O O O Hf Hf O O Hf Hf O O Hf Hf O O O Hf O O Hf Hf Hf O Hf O O O O O Hf O O Hf Hf O Hf O O O O Hf Hf O O Hf Hf O O V O V O V O O V O V O O O O O O O O O V O V O O O V", "tags": "0001001101111000001110110011010100000101011001001011111111001111100000001122122121212221211112212222221121111222212211221121211222112111121211121111111111111111111111111111", "positions_angstrom": [[3.497, 2.172, 6.242], [4.709, 10.22, 8.57], [0.591, 2.062, 8.604], [7.366, 2.509, 8.97], [2.102, 1.363, 6.253], [1.678, 7.81, 5.145], [0.898, 2.274, 10.162], [3.198, 3.652, 11.189], [9.574, 1.588, 8.261], [8.618, 0.764, 10.593], [6.979, 3.908, 9.584], [9.061, 5.197, 11.53], [5.702, 3.819, 10.532], [1.025, 2.388, 5.587], [9.637, 4.157, 6.336], [4.038, 8.484, 5.797], [7.383, 0.137, 8.212], [5.687, 0.768, 6.402], [9.274, 10.17, 12.908], [4.504, 4.593, 11.25], [9.527, 6.508, 10.668], [10.448, 8.305, 8.878], [4.532, 1.03, 9.53], [8.278, 4.333, 10.419], [1.365, 6.654, 7.525], [8.922, 6.267, 7.956], [7.758, 8.057, 9.738], [2.385, 7.863, 9.794], [2.509, 8.99, 5.903], [6.688, 9.455, 11.89], [2.26, 10.498, 5.377], [3.151, 1.172, 10.374], [4.19, 7.248, 8.173], [8.236, 1.189, 9.08], [9.948, 6.637, 5.61], [6.011, 10.142, 7.544], [7.526, 5.428, 5.916], [3.927, 7.343, 9.743], [5.747, 3.474, 6.317], [2.559, 9.733, 19.017], [4.978, 2.168, 6.857], [6.562, 6.922, 11.871], [10.452, 4.522, 12.03], [4.911, 2.234, 8.5], [9.001, 5.64, 6.464], [5.081, 8.307, 10.319], [5.216, 6.1, 6.277], [1.629, 1.094, 7.801], [0.218, 3.188, 12.921], [0.963, 3.523, 7.964], [6.505, 5.812, 13.037], [9.164, 7.281, 9.265], [5.942, 0.382, 12.119], [2.253, 2.348, 11.062], [6.588, 8.188, 10.896], [4.046, 5.94, 10.506], [5.172, 4.906, 12.709], [1.56, 2.324, 12.538], [6.573, 4.87, 8.37], [2.074, 9.091, 7.455], [7.123, 1.267, 12.774], [5.674, 0.974, 10.651], [9.44, 2.268, 12.662], [4.568, 0.421, 12.976], [8.619, 0.982, 12.207], [6.244, 4.941, 6.763], [4.938, 7.596, 6.805], [1.471, 7.997, 8.451], [6.199, 8.6, 7.077], [1.042, 6.544, 5.926], [1.518, 5.007, 5.642], [0.704, 3.779, 6.362], [9.989, 8.702, 20.705], [4.808, 2.467, 21.023], [6.437, 6.325, 23.04], [9.937, 3.802, 22.85], [6.528, 3.602, 20.702], [8.186, 5.21, 23.332], [8.182, 9.089, 24.786], [8.224, 10.172, 21.191], [6.436, 3.8, 22.848], [8.248, 4.941, 21.165], [2.936, 6.324, 23.042], [1.131, 2.346, 20.98], [4.686, 5.21, 23.332], [1.185, 10.462, 23.318], [8.189, 6.65, 24.852], [9.934, 4.786, 19.19], [9.935, 1.081, 23.032], [9.945, 10.049, 19.27], [4.256, 8.382, 17.362], [8.184, 2.371, 20.964], [4.675, 4.961, 21.155], [4.684, 9.09, 24.79], [4.686, 6.649, 24.855], [1.199, 4.873, 21.169], [6.433, 9.053, 22.837], [4.684, 3.836, 24.801], [9.936, 6.327, 23.03], [4.684, 1.394, 24.847], [9.936, 9.056, 22.835], [6.437, 7.799, 24.423], [4.557, 5.928, 19.358], [2.98, 1.808, 19.43], [2.936, 9.05, 22.836], [8.388, 6.111, 19.361], [9.917, 3.447, 20.715], [10.476, 0.871, 15.166], [2.643, 2.027, 15.084], [1.185, 5.21, 23.331], [9.936, 7.798, 24.417], [1.187, 3.836, 24.803], [1.185, 1.393, 24.849], [2.893, 7.134, 19.234], [2.936, 7.799, 24.423], [2.935, 1.077, 23.031], [5.294, 1.422, 15.356], [4.882, 1.015, 19.566], [9.936, 2.543, 24.43], [6.435, 2.543, 24.428], [3.406, 9.989, 15.443], [1.116, 0.869, 19.501], [8.184, 3.836, 24.805], [7.834, 7.583, 17.868], [2.934, 3.8, 22.847], [4.584, 10.142, 21.145], [1.574, 0.781, 17.289], [4.684, 10.461, 23.316], [1.181, 6.649, 24.852], [6.435, 1.077, 23.034], [8.222, 0.849, 19.457], [2.941, 3.379, 20.77], [8.185, 1.394, 24.851], [2.927, 8.646, 20.682], [1.231, 10.125, 21.165], [6.523, 5.136, 19.268], [8.083, 7.622, 20.697], [1.184, 9.089, 24.789], [1.207, 6.047, 19.51], [8.185, 10.464, 23.317], [6.516, 2.166, 19.145], [4.915, 7.616, 20.498], [6.464, 8.841, 20.813], [2.936, 2.543, 24.426], [4.396, 0.462, 17.638], [9.908, 2.023, 19.146], [3.336, 9.724, 17.308], [0.886, 9.025, 14.041], [1.892, 6.979, 16.016], [8.041, 5.242, 12.845], [0.246, 4.763, 15.907], [1.594, 8.445, 16.661], [6.435, 10.109, 19.345], [5.237, 7.066, 15.89], [9.262, 5.041, 16.336], [4.014, 0.87, 14.637], [1.227, 7.571, 21.032], [5.279, 6.09, 17.206], [6.272, 8.546, 15.911], [2.98, 4.633, 19.198], [10.108, 7.272, 19.203], [6.175, 6.3, 14.564], [0.75, 6.293, 14.921], [3.557, 6.914, 15.326], [9.073, 8.748, 15.479], [7.818, 8.847, 16.742], [1.419, 5.771, 17.202], [1.217, 1.819, 16.038], [0.326, 3.646, 14.469], [7.991, 10.362, 17.383], [0.79, 3.257, 16.875], [10.073, 9.801, 14.437]]}, "structure_after_r2SCAN": {"cell_angstrom": [10.5, 10.5, 30.0], "elements": "O O Si O Si O O O O O Si Si O O O O O O O Si O O Si O O O O O Si O O O O Si O Si O Si O O Si O O O Si O O O Si O Si Si Si Si Si O O O O O O O O O Si Si Si Si O Si O Si Hf O O O Hf Hf O O O O O O Hf Hf O O O O O O O O O O O O O O O Hf Hf O O Hf Hf O O Hf Hf O O O Hf O O Hf Hf Hf O Hf O O O O O Hf O O Hf Hf O Hf O O O O Hf Hf O O Hf Hf O O V O V O V O O V O V O O O O O O O O O V O V O O O V", "tags": "0001001101111000001110110011010100000101011001001011111111001111100000001122122121212221211112212222221121111222212211221121211222112111121211121111111111111111111111111111", "positions_angstrom": [[3.497, 2.172, 6.242], [4.709, 10.22, 8.57], [0.591, 2.062, 8.604], [7.341, 2.485, 8.94], [2.102, 1.363, 6.253], [1.678, 7.81, 5.145], [0.979, 2.259, 10.154], [3.333, 3.6, 11.15], [9.574, 1.588, 8.261], [8.711, 0.767, 10.577], [7.078, 3.911, 9.547], [9.215, 5.104, 11.394], [5.882, 3.886, 10.597], [1.025, 2.388, 5.587], [9.637, 4.157, 6.336], [4.038, 8.484, 5.797], [7.383, 0.137, 8.212], [5.687, 0.768, 6.402], [9.534, 10.158, 12.906], [4.596, 4.592, 11.249], [9.615, 6.484, 10.629], [10.448, 8.305, 8.878], [4.583, 1.023, 9.538], [8.497, 4.267, 10.215], [1.365, 6.654, 7.525], [8.922, 6.267, 7.956], [7.778, 7.984, 9.678], [2.396, 7.842, 9.791], [2.509, 8.99, 5.903], [6.871, 9.394, 11.786], [2.26, 10.498, 5.377], [3.226, 1.128, 10.416], [4.19, 7.248, 8.173], [8.236, 1.189, 9.08], [9.948, 6.637, 5.61], [6.011, 10.142, 7.544], [7.526, 5.428, 5.916], [3.941, 7.327, 9.746], [5.747, 3.474, 6.317], [3.519, 9.188, 18.957], [4.978, 2.168, 6.857], [6.673, 6.856, 11.838], [10.599, 4.476, 11.969], [4.911, 2.234, 8.5], [9.001, 5.64, 6.464], [5.116, 8.266, 10.34], [5.216, 6.1, 6.277], [1.629, 1.094, 7.801], [0.338, 3.184, 12.931], [0.963, 3.523, 7.964], [6.671, 5.683, 12.938], [9.2, 7.26, 9.244], [6.14, 0.311, 12.031], [2.334, 2.33, 11.056], [6.646, 8.108, 10.852], [4.091, 5.912, 10.487], [5.234, 4.912, 12.725], [1.681, 2.33, 12.548], [6.573, 4.87, 8.37], [2.074, 9.091, 7.455], [7.293, 1.175, 12.744], [5.78, 0.964, 10.611], [9.573, 2.243, 12.682], [4.786, 0.246, 12.912], [8.804, 0.933, 12.203], [6.244, 4.941, 6.763], [4.938, 7.596, 6.805], [1.471, 7.997, 8.451], [6.199, 8.6, 7.077], [1.042, 6.544, 5.926], [1.518, 5.007, 5.642], [0.704, 3.779, 6.362], [10.98, 8.066, 20.646], [5.837, 1.834, 20.983], [7.472, 5.65, 22.995], [10.972, 3.127, 22.806], [7.55, 2.996, 20.64], [9.221, 4.535, 23.288], [9.217, 8.414, 24.741], [9.236, 9.51, 21.145], [7.471, 3.126, 22.804], [9.267, 4.305, 21.08], [3.971, 5.649, 22.997], [2.14, 1.728, 20.971], [5.721, 4.536, 23.287], [2.22, 9.787, 23.273], [9.224, 5.975, 24.808], [10.99, 4.177, 19.179], [10.97, 0.406, 22.987], [10.956, 9.452, 19.248], [4.994, 7.922, 17.199], [9.188, 1.735, 20.937], [5.704, 4.317, 21.101], [5.718, 8.415, 24.745], [5.721, 5.974, 24.811], [2.246, 4.24, 21.138], [7.468, 8.378, 22.792], [5.719, 3.161, 24.757], [10.971, 5.652, 22.986], [5.719, 0.719, 24.802], [10.971, 8.381, 22.79], [7.472, 7.124, 24.378], [5.567, 5.324, 19.321], [3.989, 1.208, 19.41], [3.971, 8.376, 22.791], [9.421, 5.489, 19.186], [10.92, 2.838, 20.688], [11.012, 0.535, 15.238], [3.052, 1.736, 14.987], [2.22, 4.535, 23.286], [10.971, 7.123, 24.373], [2.222, 3.161, 24.758], [2.22, 0.718, 24.804], [3.909, 6.562, 19.158], [3.971, 7.124, 24.378], [3.97, 0.402, 22.986], [5.743, 1.282, 15.24], [5.896, 0.412, 19.534], [10.971, 1.868, 24.386], [7.47, 1.868, 24.384], [4.04, 9.693, 15.427], [2.103, 0.289, 19.513], [9.219, 3.161, 24.76], [8.847, 7.153, 17.803], [3.969, 3.125, 22.802], [5.591, 9.508, 21.088], [2.416, 0.38, 17.305], [5.719, 9.786, 23.272], [2.216, 5.974, 24.808], [7.47, 0.402, 22.99], [9.23, 0.245, 19.429], [3.959, 2.768, 20.728], [9.22, 0.719, 24.806], [3.931, 8.041, 20.63], [2.264, 9.48, 21.127], [7.528, 4.544, 19.178], [9.072, 6.976, 20.564], [2.219, 8.414, 24.744], [2.23, 5.442, 19.485], [9.22, 9.789, 23.272], [7.524, 1.567, 19.096], [5.926, 6.991, 20.456], [7.487, 8.206, 20.761], [3.97, 1.868, 24.382], [5.357, -0.057, 17.557], [10.908, 1.435, 19.116], [4.158, 9.339, 17.252], [1.375, 8.985, 13.665], [2.63, 6.572, 16.05], [8.144, 5.046, 12.638], [0.804, 4.508, 16.001], [2.351, 8.047, 16.662], [7.435, 9.496, 19.297], [5.93, 6.749, 15.975], [9.962, 4.899, 16.781], [4.46, 0.638, 14.608], [2.245, 6.946, 20.978], [6.134, 5.668, 17.19], [7.097, 8.152, 16.012], [3.984, 4.04, 19.151], [11.126, 6.668, 19.14], [6.668, 6.086, 14.503], [1.365, 5.995, 15.019], [4.237, 6.481, 15.336], [9.802, 8.378, 15.283], [8.699, 8.41, 16.705], [2.217, 5.263, 17.177], [1.796, 1.379, 16.101], [0.4, 3.654, 14.48], [8.972, 9.915, 17.357], [1.312, 2.861, 16.758], [10.556, 9.605, 14.257]]}, "run_times": ["melt and quench of 2 cells with the learned potential PET-MAD, 64 runs (172 atoms): 2,081 to 5,936 s each on 4 vCPUs (AMD EPYC, Intel Xeon).", "r²SCAN relaxation, 128 runs (172 atoms): 104 to 733 s each on 16 vCPUs (AMD EPYC, Intel Xeon).", "HSE06 single point, 4 runs (172 atoms): 557 to 805 s each on 16 vCPUs (AMD EPYC)."]}